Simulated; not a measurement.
{"formula": "RhSn2", "space_group": "Cmce", "property": "Seebeck coefficient against doping and temperature", "of": {"carriers": "electrons"}, "method": {"name": "Boltzmann equation at a constant relaxation time, on HSE06's bands with spin–orbit coupling, as our own script fitted them to its levels and r²SCAN's", "program": "The DFT code and BoltzTraP2 26.3.1", "known_error": "In our tests on five undoped semimetals at 300 K, it had the wrong sign in two, and missed the measured coefficients by 8 to 79 μV/K, while it gave another, Fe₂VAl, a false gap of about 1 eV. In later tests with the DFT code on ScAs and WSi₂, whose bands overlap by over 1 eV, it had the right signs, and missed their small coefficients by up to 7 μV/K. Our only test on a doped crystal whose bands overlap by over 0.1 eV in r²SCAN was Cu₃SbSe₄, which is really a semiconductor, and there it missed measured coefficients by up to 370 μV/K."}, "notes": ["Each mass is that of one parabolic band with as many electrons and the same conductivity or Seebeck coefficient. Those are of the electrons alone, and count the undoped crystal's own among them.", "The values without an axis are for grains of all orientations side by side.", "While one sign of carrier conducts, the coefficient depends on how the relaxation time changes with energy, and not on its length. The second set of values has scattering in proportion to the density of states, which in doped crystals missed measurements by more, nearly always falling short, and sometimes had the wrong sign. Among undoped semimetals it had the measured sign in CoSi, NbP, NbAs, TaAs and ScAs, but on r²SCAN's bands not in Fe₂VAl.", "Doping only moves the Fermi level in the static crystal's bands, which is crude at 10²¹ per cm³. Phonon drag and polarons are left out, and whether the crystal can be so doped or so heated isn't calculated."], "caution": "Some of these results are doubtful; see the notes after them.", "values": {"seebeck_coefficient_microvolt_per_K": null}, "structure": {"cell": {"a": 12.292, "b": 6.325, "c": 6.328}, "sites": [["Rh", "8d", 0.118, 0, 0], ["Sn", "8e", 0.25, 0.247, 0.25], ["Sn", "8f", 0, 0.1636, 0.6634]], "relaxed_in": "r²SCAN", "starting_structure": "a calculated one from the Materials Project"}, "ground_state": {"method": "r²SCAN", "program": "dft", "energy_above_hull_meV_per_atom": 0, "magnetic_order": "none"}, "notes_on_the_results": {"notes": ["The interpolation misses further points by about 30 meV and puts a band edge 41 meV beyond every calculated level, which is more than our check allows. So the figures are only a guide, and aren't counted as this crystal's values.", "The bands are r²SCAN's, corrected by a fit to HSE06's own levels at 62 k-points. Near the edges the fit misses a point that is left out of it by about 24 meV, on average.", "The bands have an overlap of 0.88 eV, against an overlap of 0.63 eV in r²SCAN with spin–orbit coupling. A narrow gap or an overlap can change much with the method, and these results with it.", "Within 0.3 eV of their bottom, the conduction bands have minima at a point near k = (0, 0, 0.43) (2 valleys) and at a point near k = (0.5, 0.39, 0) (4 valleys, 0.22 eV higher). Here k is in the reciprocal axes of the conventional cell. Near the conduction band's bottom the fit misses one of HSE06's own levels by 31 meV, so a valley there may be only the fit's, and the electrons' masses and coefficients may be well off. Valleys with a barrier of under 15 meV between them count as one.", "BoltzTraP2 interpolated the bands from 727 k-points that symmetry leaves distinct, and misses further points in and around the overlap by about 30 meV.", "If the real crystal has a gap, even HSE06 may leave it too narrow or closed, since the structure was relaxed without one, which can move the bonds that set it.", "The undoped crystal's own electrons and holes change the coefficient by 10 μV/K or more up to 10²¹ per cm³ at 300 K, up to 10²¹ at 600 K and up to 10²¹ at 900 K, and the second set's often at heavier doping and lower temperature too. Those values, of which some even have their sign reversed, hang on the overlap, and on giving electrons and holes the same relaxation time.", "The undoped values hang on the overlap, and the coefficient above all on the assumption that electrons and holes have the same relaxation time. At 300, 600 and 900 K the two sets disagree even in its sign, so the bands alone don't settle it.", "No doping that was calculated gives the coefficient the carriers' own sign, so they have no power factor."]}, "run_times": {"this_property": ["r²SCAN+SOC single point with band energies, 15 runs (12 atoms, 200 k-points): from 18 s (bands at 8 k-points) to 50 s (bands at 85 k-points) on 16 vCPUs (AMD EPYC), summing to 9.4 min.", "Gaussian-process model of a hybrid's correction to the bands, 5 runs: 2 to 3 s each on 4 vCPUs (AMD EPYC), summing to 14 s.", "HSE06+SOC single point with band energies, 9 runs (12 atoms, 3×3×3 k-mesh, bands at 6 k-points, light settings): 4.2 to 4.7 min each on 32 vCPUs (AMD EPYC), summing to 40 min.", "BoltzTraP2, band interpolation and Boltzmann transport (12 atoms, 13 bands, 727 irreducible k-points): 23 s on 4 vCPUs (AMD EPYC).", "BoltzTraP2, band interpolation and search for valleys (12 atoms, 13 bands, 727 irreducible k-points): 17 s on 4 vCPUs (AMD EPYC).", "Together these used 24 vCPU-hours."]}}